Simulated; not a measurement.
{"formula": "In2TiO3", "space_group": "Pnma", "property": "surface energy and band edges", "of": {"face": "(1 0 0)", "termination": "O, with O at 0.40 Å and In at 0.56 Å beneath it as cut"}, "method": {"name": "r²SCAN+U (U = 1.4 eV on Ti) on a slab, with HSE06 for the band edges that are marked so", "program": "dft", "known_error": "In our tests on ten faces, ionisation energies were on average 0.4 eV off in HSE06 and 0.8 in r²SCAN, and up to 1.1 and 1.7 too low (MgO), and seven faces' affinities 0.3 and 0.4 eV off on average, and up to 0.9 and 1.2; the surface energy is untested. No slab in those tests had a U."}, "notes": ["The cut breaks 11.4 In–O (2.23 to 2.48 Å) bonds per nm², for the two new faces together.", "With a U, the d or f electrons at a face may have several states, and no other was sought.", "The slab is bare and stoichiometric. A learned potential (PET-OMat) chose its cut and starting positions, from which r²SCAN+U relaxed it, with its middle held. A reconstruction may have been missed.", "The remaining notes are on the crystal's structure and ground state.", "In our tests on oxides, the gap in r²SCAN with a U missed measured ones by 0.5 eV on average, and was about as often too wide as too narrow."], "caution": "Some of these results are doubtful; see the notes after them.", "structure": {"cell": {"a": 12.194, "b": 3.67, "c": 9.59}, "sites": [["In", "4c", 0.1005, 0.25, 0.1274], ["In", "4c", 0.1526, 0.25, 0.7513], ["Ti", "4c", 0.4021, 0.25, 0.9507], ["O", "4c", 0.0489, 0.25, 0.4404], ["O", "4c", 0.3011, 0.25, 0.0852], ["O", "4c", 0.334, 0.25, 0.778]], "relaxed_in": "r²SCAN+U (U = 1.4 eV on Ti)", "starting_structure": "a guess, made by putting other elements into another crystal's structure, and relaxing or resizing it with learned potentials", "slab": {"atoms": 96, "thickness_A": 24.4, "surface_cell": {"a": 7.34, "b": 9.59, "gamma": 90.0}}}, "values": {"surface_energy_J_per_m2": 0.33, "ionisation_energy_eV": 4.92, "electron_affinity_eV": 3.62, "ionisation_energy_hse06_eV": 5.05, "electron_affinity_hse06_eV": 3.43, "gap_at_face_eV": 1.3, "tensile_surface_stress_averaged_over_directions_N_per_m": -0.2, "outer_atoms_move_out_from_slab_middle_A": {"O": -0.01}}, "ground_state": {"method": "r²SCAN+U", "program": "dft", "energy_above_hull_meV_per_atom": 119, "magnetic_order": "none"}, "notes_on_the_results": {"notes": ["Relaxing doubles the face's cell.", "It moves In atoms by up to 2.0 Å, so the values are of a face that has rearranged, and may no longer end as it was cut.", "The remaining notes are on the crystal's structure and ground state.", "The crystal's relaxation moved far from the starting structure."]}, "run_times": {"this_property": ["The learned potential PET-OMat, first guess at the structure, which DFT may not use (24 atoms): 12 s on 4 vCPUs (AMD EPYC).", "The learned potential PET-OMat, screening and relaxations of candidate slabs, 4 runs: from 1.9 min (at most 128 atoms, 1 face) to 9.2 min (at most 128 atoms, 13 faces) on 16 vCPUs, summing to 23 min.", "r²SCAN+U relaxation in a fixed cell, 5 runs (cell with vacuum): from 61 s (48 atoms, 6 k-points, 11 steps) to 4.8 min (96 atoms, 6 k-points, 12 steps) on 16 vCPUs (Intel Xeon), summing to 13 min.", "r²SCAN+U single point, 8 runs: from 15 s (48 atoms, 18 k-points) to 1.8 min (96 atoms, 6 k-points, cell with vacuum) on 16 vCPUs, summing to 5.3 min.", "r²SCAN+U single point, 2 runs: 31 s (24 atoms, 48 k-points) and 49 s (48 atoms, 4 k-points, cell with vacuum) on 4 vCPUs (Intel Xeon).", "r²SCAN+U single point with band energies, 2 runs (cell with vacuum): 44 s (72 atoms, 12 k-points, bands at 21 k-points) and 5.5 min (96 atoms, 9 k-points, bands at 17 k-points) on 16 vCPUs.", "r²SCAN+U single point with band energies, 2 runs (24 atoms, bands at 1 k-point): 24 s (24 k-points) and 39 s (48 k-points) on 4 vCPUs (Intel Xeon).", "HSE06 single point with band energies (24 atoms, 48 k-points, bands at 3 k-points): 55 s on 32 vCPUs (Intel Xeon).", "HSE06 single point, 2 runs (48 atoms, 4 k-points, cell with vacuum): 32 to 75 s each on 16 vCPUs.", "Together these used 14 vCPU-hours.", "These runs were for 3 cuts of its faces together."]}}